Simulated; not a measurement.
{"series": "O between two crystals of Si-terminated CoSi2(111)", "what_changes": "its amount", "about": "These values are gathered from the members' own records, and the series may have further members that aren't given here. A pair of members is compared in the methods that have both. The methods disagree on it if two put it in opposite orders, each by more than any stated margin, and it's otherwise too close to tell if one is within that margin. Signs are counted likewise. A percentage is null where the mean size is within the margin. Agreement between methods doesn't show that they're right.", "quantities": [{"quantity": "the specific resistance at 300 K, in fΩ m²", "methods_and_checks": ["Landauer transmission at zero bias between perfect leads, by plane-wave DFT, with every method on one structure. The value is 1/G − (1/G₁ + 1/G₂)/2, where G₁ and G₂ are the ballistic conductances of the two leads alone. A join with foreign atoms is in the lowest form that was found with the conductors' faces free to rearrange, and not as a process would leave it. Leads of one conductor are aligned or twinned, so their clean join has no ordinary grain boundary and little or no resistance, whereas two conductors' has its own. Its values can differ twofold between nearly tied forms, or between repeats. This method missed its lab check. On sharp joins of 27 pairs of elemental metals, the main method differed from the resistances measured in cold, mostly sputtered multilayers by a factor of 1.8 on average, with 16 too high, and several off by over threefold. A magnet counted by a quarter of the sum of its two spins' resistances. Without the 4 pairs that mix most in those samples the mean factor was 1.6. Where two pairs' measurements differ by over 75%, it ordered them rightly 83% of the time. Through a layer of h-BN it was many orders of magnitude under the one measurement, whose transferred sheet may not have been in clean contact. We found no usable measurement for a conducting liner, a residue or a compound's join."], "members": [{"member": "about 3 O atoms per nm²", "note": "It has 3.3 per nm². From the bottom up, the repeat's layers of atoms around the O are 5 Si / 5 Co + 5 Si (over 0.9 Å) / 5 Si + 1 O / 4 Co + 1 O / 5 Si / 1 Co / 5 Si / 5 Co / 5 Si, with 1.1, 1.9, 0.9, 0.8, 0.7, 0.8, 0.7 and 0.8 Å between their mean heights. The plane there that the fewest bonds between the leads' atoms cross has 104% as many as in the lower crystal, counting a bond as fading from 2.37 to 2.65 Å. In r²SCAN, PBEsol and LAK: a crystal's potential in the slab strays from its bulk's by over 0.15 eV somewhere, so the slab may be too short. Other forms, in r²SCAN: 1.36 (0.01 J/m² higher) and 1.25 (0.04 J/m² higher).", "r²SCAN": 1.61, "PBEsol": 1.56, "LAK": 1.67}, {"member": "about 7.5 O atoms per nm²", "note": "It has 8.2 per nm². From the bottom up, the repeat's layers of atoms around the O are 5 Si / 5 Si / 5 Co + 5 Si (over 1.0 Å) / 5 O + 4 Si + 2 Co (over 1.7 Å) / 5 Co + 5 Si (over 1.1 Å) / 5 Si / 5 Si, with 1.5, 1.2, 2.2, 2.1, 1.1 and 1.5 Å between their mean heights. The plane there that the fewest bonds between the leads' atoms cross has 48% as many as in the lower crystal, counting a bond as fading from 2.37 to 2.65 Å. Other forms, in r²SCAN: 6.06 (0.02 J/m² higher) and 3.97 (0.02 J/m² higher).", "r²SCAN": 4.71, "PBEsol": 4.38, "LAK": 5.08}, {"member": "about 15 O atoms per nm²", "note": "It has 14.7 per nm². From the bottom up, the repeat's layers of atoms around the O are 5 Si / 5 Co + 5 Si (over 0.8 Å) / 3 Co / 3 Si / 9 O + 5 Si (over 1.7 Å) / 2 Si / 2 Co / 5 Co + 5 Si (over 0.9 Å) / 5 Si, with 1.2, 1.2, 0.8, 1.7, 1.8, 0.9, 1.1 and 1.2 Å between their mean heights. The plane there that the fewest bonds between the leads' atoms cross has 6% as many as in the lower crystal, counting a bond as fading from 2.37 to 2.65 Å. Other forms, in r²SCAN: 55.5 (0.08 J/m² higher) and 34.5 (0.09 J/m² higher).", "r²SCAN": 52.8, "PBEsol": 42.9, "LAK": 61.3}, {"member": "about 28 O atoms per nm²", "note": "It has 27.8 per nm². From the bottom up, the repeat's layers of atoms around the O are 5 Co / 5 Co + 5 Si (over 0.7 Å) / 5 Si / 4 O / 1 Si / 4 O + 2 Si / 2 O + 1 Si / 7 O + 3 Si (over 2.0 Å) / 5 Co + 5 Si (over 1.0 Å) / 5 Si / 1 Co, with 1.2, 1.2, 1.6, 0.8, 0.8, 0.9, 1.7, 2.6, 1.1 and 0.8 Å between their mean heights. One plane there is crossed by no bond of under 2.65 Å between the leads' atoms. In r²SCAN, PBEsol and LAK: a crystal's potential in the slab strays from its bulk's by over 0.15 eV somewhere, so the slab may be too short. In r²SCAN, PBEsol and LAK: under 1% of the channels pass, so this is tunnelling, for which the method gives only trends and orders of magnitude. Other forms, in r²SCAN: 1.65e+04 (0.12 J/m² higher).", "r²SCAN": 16500.0, "PBEsol": 12000.0, "LAK": 15200.0}], "agreement": {"margin": 0.02, "all methods": {"on_each_member's_sign": {"agree": 4, "disagree": 0}, "on_each_pair's_order": {"agree": 6, "disagree": 0}}, "PBEsol against r²SCAN": {"on_each_member's_sign": {"agree": 4, "disagree": 0}, "on_each_pair's_order": {"agree": 6, "disagree": 0}, "mean_difference": -1130.0, "mean_absolute_difference_as_percent_of_the_mean_size": 27.2, "mean_absolute_difference_in_changes_between_members_as_percent_of_their_mean_size": 27.3}, "LAK against r²SCAN": {"on_each_member's_sign": {"agree": 4, "disagree": 0}, "on_each_pair's_order": {"agree": 6, "disagree": 0}, "mean_difference": -323.0, "mean_absolute_difference_as_percent_of_the_mean_size": 7.9, "mean_absolute_difference_in_changes_between_members_as_percent_of_their_mean_size": 7.9}}}, {"quantity": "the least work of separation that was found, with the foreign atoms free to take either face, in J/m²", "methods_and_checks": ["Plane-wave DFT, at 0 K, with the other methods as single points. A join with foreign atoms is in the lowest form that was found with the conductors' faces free to rearrange, and not as a process would leave it. Leads of one conductor are aligned or twinned, so their clean join has no ordinary grain boundary and little or no resistance, whereas two conductors' has its own. Its values can differ twofold between nearly tied forms, or between repeats. The work of separation is the least that was found for a cut at the join, with the foreign atoms free to take any place on either face, so a fast crack may need more. The leads' atoms only relax after each such move, though that can rebuild a face. None comes from or goes to the bulk on parting, so the faces keep any vacancies of the join. Works of adhesion missed our lab check, on 12 similar pairs, nearly all with Cu. Clean cells at 0 K differed from the measurements, most of which were made hot, by 99% of their size on average (10 too high)."], "members": [{"member": "about 3 O atoms per nm²", "note": "It has 3.3 per nm². From the bottom up, the repeat's layers of atoms around the O are 5 Si / 5 Co + 5 Si (over 0.9 Å) / 5 Si + 1 O / 4 Co + 1 O / 5 Si / 1 Co / 5 Si / 5 Co / 5 Si, with 1.1, 1.9, 0.9, 0.8, 0.7, 0.8, 0.7 and 0.8 Å between their mean heights. The plane there that the fewest bonds between the leads' atoms cross has 104% as many as in the lower crystal, counting a bond as fading from 2.37 to 2.65 Å.", "r²SCAN": 2.77, "PBEsol": 2.87, "RPBE": 2.07}, {"member": "about 7.5 O atoms per nm²", "note": "It has 8.2 per nm². From the bottom up, the repeat's layers of atoms around the O are 5 Si / 5 Si / 5 Co + 5 Si (over 1.0 Å) / 5 O + 4 Si + 2 Co (over 1.7 Å) / 5 Co + 5 Si (over 1.1 Å) / 5 Si / 5 Si, with 1.5, 1.2, 2.2, 2.1, 1.1 and 1.5 Å between their mean heights. The plane there that the fewest bonds between the leads' atoms cross has 48% as many as in the lower crystal, counting a bond as fading from 2.37 to 2.65 Å. On parting, 1 Si of the leads moved by over 1 Å (up to 2.8), and the work includes whatever that rebuilding gains.", "r²SCAN": 1.66, "PBEsol": 1.88, "RPBE": 0.99}, {"member": "about 15 O atoms per nm²", "note": "It has 14.7 per nm². From the bottom up, the repeat's layers of atoms around the O are 5 Si / 5 Co + 5 Si (over 0.8 Å) / 3 Co / 3 Si / 9 O + 5 Si (over 1.7 Å) / 2 Si / 2 Co / 5 Co + 5 Si (over 0.9 Å) / 5 Si, with 1.2, 1.2, 0.8, 1.7, 1.8, 0.9, 1.1 and 1.2 Å between their mean heights. The plane there that the fewest bonds between the leads' atoms cross has 6% as many as in the lower crystal, counting a bond as fading from 2.37 to 2.65 Å. On parting, 4 Si of the leads moved by over 1 Å (up to 2.7), and the work includes whatever that rebuilding gains.", "r²SCAN": 1.17, "PBEsol": 1.11, "RPBE": 0.69}, {"member": "about 28 O atoms per nm²", "note": "It has 27.8 per nm². From the bottom up, the repeat's layers of atoms around the O are 5 Co / 5 Co + 5 Si (over 0.7 Å) / 5 Si / 4 O / 1 Si / 4 O + 2 Si / 2 O + 1 Si / 7 O + 3 Si (over 2.0 Å) / 5 Co + 5 Si (over 1.0 Å) / 5 Si / 1 Co, with 1.2, 1.2, 1.6, 0.8, 0.8, 0.9, 1.7, 2.6, 1.1 and 0.8 Å between their mean heights. One plane there is crossed by no bond of under 2.65 Å between the leads' atoms. On parting, 2 Si of the leads moved by over 1 Å (up to 2.9), and the work includes whatever that rebuilding gains.", "r²SCAN": 1.04, "PBEsol": 1.06, "RPBE": 0.74}], "agreement": {"margin": 0.05, "all methods": {"on_each_member's_sign": {"agree": 4, "disagree": 0}, "on_each_pair's_order": {"agree": 5, "disagree": 0, "too_close_to_tell": 1}}, "PBEsol against r²SCAN": {"on_each_member's_sign": {"agree": 4, "disagree": 0}, "on_each_pair's_order": {"agree": 5, "disagree": 0, "too_close_to_tell": 1}, "mean_difference": 0.07, "mean_absolute_difference_as_percent_of_the_mean_size": 6.0, "mean_absolute_difference_in_changes_between_members_as_percent_of_their_mean_size": 16.2}, "RPBE against r²SCAN": {"on_each_member's_sign": {"agree": 4, "disagree": 0}, "on_each_pair's_order": {"agree": 5, "disagree": 0, "too_close_to_tell": 1}, "mean_difference": -0.538, "mean_absolute_difference_as_percent_of_the_mean_size": 32.4, "mean_absolute_difference_in_changes_between_members_as_percent_of_their_mean_size": 24.5}}}]}